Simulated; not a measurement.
{"formula": "Cd2Sn2AsP3", "space_group": "C2", "property": "point defect", "of": {"defect": "Al on Sn's site"}, "method": {"name": "HSE06 supercell at one k-point, with the atoms held where r²SCAN+rVV10 left them after a search in PBEsol, and corrected for its size", "program": "VASP 6.6.1, with our DFT code for the band gap and the permittivities, and pydefect 0.10.1 for the correction"}, "notes": ["Charges from +1 to −1 were calculated, in a supercell of 48 atoms whose images lie 11.1 Å apart. There, at one mean-value k-point, away from Γ, VASP relaxed eleven defect structures with PBEsol, and then, with r²SCAN+rVV10, the best at each charge that the defect held. A relaxation stops, often at its first step in the second functional, once it is predicted to gain under 4 meV more in the first or 8 meV in the second, and that gain is counted. One that runs out of steps may have up to 50 meV left. The size correction (after Kumagai and Oba) uses a static permittivity of 13.9 to 14.3 by axis.", "Only the nearest neighbours are listed, so longer bonds may be left out.", "A shallow level's depth isn't the hybrid's own, since the model takes its mass and permittivity from the study in r²SCAN."], "caution": "Some of these results are doubtful; see the notes after them.", "values": {"host_band_gap_eV": 0.97, "stable_charges": [0, -1], "transition_levels": [{"charges": "0/-1", "above_valence_band_eV": 0.02, "below_conduction_band_eV": 0.94, "kind": "shallow acceptor"}]}, "structure": {"cell": {"a": 13.079, "b": 5.939, "c": 5.977, "beta": 116.97}, "sites": [["Cd", "4c", 0.1297, 0, 0.8697], ["Sn", "4c", 0.1256, 0.511, 0.3785], ["As", "2a", 0, 0.2561, 0], ["P", "2b", 0, 0.751, 0.5], ["P", "4c", 0.2505, 0.2596, 0.7409]], "relaxed_in": "r²SCAN+rVV10", "starting_structure": "a calculated one from the Open Quantum Materials Database"}, "ground_state": {"method": "r²SCAN+rVV10", "program": "our DFT code", "energy_above_hull_meV_per_atom": 2, "magnetic_order": "none"}, "notes_on_the_results": {"notes": ["VASP then ran HSE06 on two of the defect's structures and on the perfect cell, with the atoms held. Those are the states that were stable in r²SCAN or might become so, and the hybrid hasn't tested any other charge. The valence-band top is the perfect cell's highest level, moved by r²SCAN's step from its k-point to the true top, and the gap of 1.0 eV is HSE06's by our DFT code. These values leave out spin–orbit coupling, which narrows the ground state's gap by 0.02 eV.", "As the Fermi level rises through the gap, the defect's charge goes from 0 to −1. (0/−1) is shallow: no deeper state of its hole was found, and a hydrogen-like model with a calculated band mass of 0.35 free-electron masses binds it by roughly 0.024 eV. No positive state was found to be stable in the gap.", "Counting from the valence-band top, the study from r²SCAN+rVV10's energies, in the same gap, has (0/−1) shallow, about 0.024 eV from the valence-band top by a hydrogen-like model.", "At a charge of −1, it has 3 P at 2.37 Å and 1 As at 2.45 Å, where Sn had 3 P at 2.52 Å and 1 As at 2.60 Å.", "In HSE06 some of the charge is in a band at a charge of 0, so that state is left out.", "These further numbers aren't settled. A state at a charge of 0 isn't counted, since some of the charge is in a band. If it is counted, then by HSE06's own states, at 0 and −1, (0/−1) lies 0.05 eV above the valence-band top. The energy of so spread a hole depends on the cell. At its one k-point, the perfect crystal's highest filled level lies 0.21 eV below the valence-band top, and the hole gains up to 0.11 eV by exchange with itself.", "The remaining notes are on the crystal's structure and ground state.", "At its size, the gap in r²SCAN+rVV10 is typically 20 to 40% too narrow, by our tests, and can be under half the real one."], "on_the_method": {"known_error": "Only two deep acceptors' levels were checked, which were 0.06 and 0.13 eV deeper than measured."}}, "run_times": {"this_property": ["Our DFT code, r²SCAN single point, 2 runs (8 atoms): 12 s (48 k-points) and 27 s (200 k-points) on 4 vCPUs.", "Our DFT code, r²SCAN single point with band energies, 2 runs (8 atoms, 128 k-points): 17 s (bands at 5 k-points) and 34 s (bands at 194 k-points) on 4 vCPUs (Intel Xeon 6975P-C).", "Our DFT code, HSE06 single point (8 atoms, 75 k-points): 68 s on 16 vCPUs (AMD EPYC).", "Our DFT code, r²SCAN single point with band energies (8 atoms, 5×5×5 k-mesh, bands at 4 k-points): 10 s on 4 vCPUs (Intel Xeon 6975P-C).", "Our DFT code, r²SCAN DFPT Γ-point phonons, permittivity and Born charges with their ground state (8 atoms, 200 k-points, further k-points of its own for the field's response): 20 min on 4 vCPUs (Intel Xeon Platinum 8259CL).", "pydefect, finite-size charge corrections, 11 runs: 2 to 5 s each on 4 vCPUs, summing to 39 s.", "Its runs, timed or not, include those on the perfect crystal, and the semilocal search for the defect's structures."]}}